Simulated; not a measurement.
{"what": "The least recoil energy that knocks H off a surface, as in sputtering and in the ion step of plasma atomic layer etching", "surface": "Si(100)-(2×1), with one H on each dimer atom, then modified (added HCl: 6 in the cell, or 5.1 per nm²)", "kick": "It's given to the H atom, along the outward normal.", "series": "Other records change the material, its ending, the modifier, its coverage, the kicked atoms or the angle.", "method": "Born–Oppenheimer molecular dynamics in plane-wave PAW DFT, with r²SCAN in VASP, a cutoff of 400 eV and no dipole correction. It has a shifted 2×2 mesh, Gaussian smearing of 0.08 eV, whose free energy it follows, and the PAW files Cl, H and Si.", "search": "The kicked atoms are given one common velocity, and the rest start still, at 0 K. Velocity Verlet moves them on VASP's forces, with no thermostat and a time step that keeps each move under about 0.1 Å. As bonds stretch, the electrons are solved again from spin-polarised starts, and a lower state is taken. A trial near the threshold then goes back to about where that state became the lower. The energy that it still gains is added to the outward motion of the kicked atoms and their ligands. A trial ends once the leading atom has turned back, or has come clear, with whatever it carries, by 2.5 Å more than the covalent radii's sum and at least 4 Å, or by 0.8 Å less once it's over the whole slab and pulled by under 0.2 eV/Å. One that does neither in 1.6 ps or 700 steps, or that nears the slab's next image, counts as not leaving. One that is clear counts as leaving if it has energy to spare. That is its kinetic energy along the normal, less the binding that remains and the numerical drift of the total energy, of which a hot molecule, or one with atoms that weren't kicked, is charged only its rise's share. The binding comes from the slab and the fragment calculated apart, each neutral and as it stands. Kicks are tried until one that takes it off and one that doesn't lie within 6%. That assumes that a stronger kick never does less, which can fail where the atom runs into others or can take them with it. Where that seemed likely, a weaker kick was tried too.", "limits": "This is one site and one direction, and counts only the first flight. What leaves is taken to be neutral, and the electrons stay in their lowest state that was found. Their total spin is free to change, which a real flight may be too quick for, and would then cost more. There are no vibrations, which would spread the threshold, and no spin–orbit coupling, which would lower it for a heavy open-shell atom. It isn't the ion energy at which sputtering begins, since an ion passes on only part of its energy, and that has to be turned outwards.", "check_against_measurements": "Three thresholds in r²SCAN were checked against electron-beam damage. A threshold's largest part is the energy to free an atom, which was checked by 24 elements' cohesive energies, without zero-point or spin–orbit terms. In r²SCAN those are a mean of 0.36 eV (6%) off, and the differences between elements 0.51 eV (25%), of which 94% have the right sign. The three thresholds meet the marks that were set beforehand, but those differences miss theirs, of 20%, so a comparison between elemental solids is rough. Its bonds to other elements weren't checked.", "slab": "Cl₆H₃₀Si₅₆, over 118 Å². The slab was cut from the bulk crystal, with 7 atomic layers and an H-capped back. The lowest 2 layers and their H are held. Of the surface before its modification: This is the flat monohydride, whereas a wafer that was last cleaned in HF is rougher and richer in H. The modified layer is the lowest, in r²SCAN+rVV10 in our DFT code, of those that learned potentials proposed after 11,520 trial structures. A plasma leaves a layer that is less ordered, and often thicker. Its lattice is r²SCAN+rVV10's, from our DFT code. Its free atoms were relaxed in r²SCAN in VASP, to a largest force of 0.04 eV/Å.", "threshold_in_r²SCAN": {"eV": 4.02, "between_eV": [3.908, 4.123], "found": "as the middle of those two kicks, to within 2.7%", "the_H_leaves_just_above_it_as": "H", "ratio_to_the_frozen_removal_energy": 1.06}, "the_kicked_atoms": {"about": "In r²SCAN, before the kick. Bonds are judged by distance, up to 1.25 times the covalent radii's sum, but none is counted between a compound's cations, and only one for an H on a non-metal. Bader's charges scatter by about 0.1 e between like atoms, and divide a bond between the host's own atoms unreliably.", "kicked_mass_Da": 1.0, "depth_of_the_H_under_the_highest_atom_Å": 1.55, "bonds_to_the_rest_Å": {"H–Si": [1.48]}, "Bader_charges_e": {"the_kicked_H": -0.62, "mean_of_the_atoms_that_hold_it": {"Si": 1.98}}, "the_slab's_gap_on_these_k_points_eV": 1.92}, "frozen_removal_energy": {"about": "The energy to take the kicked atoms far away with every atom frozen, theirs and the slab's, as single points on the r²SCAN structure. The slab and the free atoms are each neutral, and each the lowest that a few starting spins led to. The other methods start from r²SCAN's electronic states, and only rVV10 has long-range dispersion. Nothing relaxes, so it's more than a desorption energy.", "eV": {"r²SCAN": 3.81, "r²SCAN+rVV10": 3.82, "PBEsol": 3.81, "RPBE": 3.65, "HSE06": 3.78}, "the_methods": "agree that it costs energy", "spread_eV": 0.17, "spread_%_of_r²SCAN's": 4.5, "moments_in_r²SCAN_μB": {"free H": 1, "the slab that is left": 1.0}}, "trials_in_r²SCAN": [{"kick_eV": 3.908, "outcome": "the H turned back", "after_fs": 25, "steps_calculated": 36, "highest_rise_Å": 2.02, "gained_by_changes_of_spin_state_eV": 0.01, "drift_of_the_total_energy_%_of_the_kick": -0.2}, {"kick_eV": 4.123, "outcome": "H leaves", "after_fs": 87, "steps_calculated": 80, "highest_rise_Å": 3.48, "kinetic_energy_along_the_normal_eV": 0.02, "binding_that_remains_eV": 0.01, "spare_eV": 0.02, "gained_by_changes_of_spin_state_eV": 0.01, "drift_of_the_total_energy_%_of_the_kick": -0.2}, {"kick_eV": 4.35, "outcome": "H leaves", "after_fs": 19, "steps_calculated": 35, "highest_rise_Å": 2.66, "kinetic_energy_along_the_normal_eV": 0.25, "binding_that_remains_eV": 0.09, "spare_eV": 0.15, "gained_by_changes_of_spin_state_eV": 0.02, "drift_of_the_total_energy_%_of_the_kick": 0.0}, {"kick_eV": 5.628, "outcome": "H leaves", "after_fs": 12, "steps_calculated": 33, "highest_rise_Å": 2.69, "kinetic_energy_along_the_normal_eV": 1.64, "binding_that_remains_eV": 0.09, "spare_eV": 1.55, "gained_by_changes_of_spin_state_eV": 0.01, "drift_of_the_total_energy_%_of_the_kick": 0.0}], "the_slowest_flight_that_left": {"about": "In r²SCAN, after the kick of 4.123 eV. The rise, the kinetic energy and the pull are along the normal, for the centre of mass of the kicked atoms with any ligands that hung on them, less any that have broken away. Their moment is that within the PAW spheres, which hold only part of it.", "columns": ["fs", "rise_Å", "kinetic_energy_eV", "the_cell's_potential_energy_eV", "pull_back_eV_per_Å", "moment_μB"], "rows": [[1.98, 0.54, 3.35, 0.75, 2.46, 0.0], [4.31, 1.06, 1.93, 2.03, 2.77, 0.0], [7.44, 1.54, 0.79, 3.01, 1.59, 0.25], [12.57, 2.02, 0.25, 3.49, 0.75, 0.33], [25.32, 2.53, 0.02, 3.79, 0.17, 0.37], [62.42, 3.01, 0.01, 3.88, -0.04, 0.38]], "hardest_pull_eV_per_Å": 2.81, "at_a_rise_of_Å": 0.89, "as_H_comes_clear": {"angle_from_the_normal_deg": 69, "kinetic_energy_of_its_sideways_motion_eV": 0.16, "kinetic_energy_of_the_slab_eV": 0.08, "largest_move_of_an_atom_of_the_slab_Å": 0.47}}, "least_energy_of_a_particle_that_could_give_the_kick": {"about": "By the kinematics of one elastic head-on collision, from the r²SCAN threshold. They hold only for one direct hit from behind the atom, as by an electron that has crossed a thin foil, and aren't thresholds for a plasma's ions.", "an_ion_eV": {"He": 6.25, "Ne": 22.2, "Ar": 41.8, "Kr": 85.5, "Xe": 133.0}, "an_electron_keV": 1.84}, "tests_of_the_method": {"The frozen removal energy in r²SCAN on a Γ-centred 3×3 mesh": {"eV": 3.81, "difference_eV": 0.0, "difference_%": 0.0}}, "structure": {"about": "In Å, with atoms counted from 0.", "cell": [[10.872, 0.0, 0.0], [0.0, 10.872, 0.0], [0.0, 0.0, 26.3]], "symbols": ["Si", "Si", "Si", "Si", "Si", "Si", "Si", "Si", "Si", "Si", "Si", "Si", "Si", "Si", "Si", "Si", "H", "H", "H", "H", "H", "H", "H", "H", "H", "H", "H", "H", "H", "H", "H", "H", "Si", "Si", "Si", "Si", "Si", "Si", "Si", "Si", "Si", "Si", "Si", "Si", "Si", "Si", "Si", "Si", "Si", "Si", "Si", "Si", "Si", "Si", "Si", "Si", "Si", "Si", "Si", "Si", "Si", "Si", "Si", "Si", "Si", "Si", "H", "H", "H", "H", "Cl", "Cl", "H", "H", "Cl", "H", "Si", "Si", "Si", "Si", "H", "Si", "Si", "H", "Cl", "Cl", "H", "H", "H", "H", "Cl", "H"], "positions": [[5.436, 5.436, 2.928], [8.154, 8.154, 2.928], [5.436, 0.0, 2.928], [8.154, 2.718, 2.928], [0.0, 5.436, 2.928], [2.718, 8.154, 2.928], [0.0, 0.0, 2.928], [2.718, 2.718, 2.928], [9.513, 6.795, 4.287], [1.359, 9.513, 4.287], [9.513, 1.359, 4.287], [1.359, 4.077, 4.287], [4.077, 6.795, 4.287], [6.795, 9.513, 4.287], [4.077, 1.359, 4.287], [6.795, 4.077, 4.287], [4.63, 4.63, 2.006], [6.242, 6.242, 2.006], [7.348, 7.348, 2.006], [8.959, 8.959, 2.006], [4.632, 10.068, 2.0], [6.239, 0.804, 2.0], [7.35, 1.914, 2.0], [8.957, 3.522, 2.0], [0.804, 6.239, 2.0], [10.068, 4.632, 2.0], [3.522, 8.957, 2.0], [1.914, 7.35, 2.0], [0.806, 0.806, 2.006], [10.066, 10.066, 2.006], [1.912, 1.912, 2.006], [3.524, 3.524, 2.006], [8.147, 5.436, 5.639], [0.004, 8.155, 5.648], [8.148, 0.006, 5.674], [10.892, 2.697, 5.61], [1.347, 6.791, 7.023], [4.079, 9.519, 7.0], [1.361, 1.37, 7.009], [4.103, 4.07, 7.045], [-0.039, 5.395, 8.329], [2.747, 8.139, 8.359], [4.111, 6.78, 9.738], [6.796, 9.461, 9.709], [4.04, 1.317, 9.746], [7.324, 4.58, 9.612], [2.462, 5.674, 10.996], [5.588, 8.004, 11.076], [13.586, 0.005, 5.648], [5.436, 2.716, 5.654], [13.596, -5.443, 5.671], [16.285, -2.694, 5.61], [6.789, 1.384, 7.05], [9.537, 4.036, 6.935], [6.751, -4.045, 6.946], [9.516, -1.373, 7.024], [5.431, -0.01, 8.387], [8.196, 2.753, 8.378], [5.494, -5.422, 8.374], [8.133, -2.765, 8.341], [12.187, 4.073, 9.723], [9.032, -4.577, 9.553], [12.242, -1.37, 9.675], [8.018, 0.091, 11.019], [10.658, 2.931, 11.081], [6.765, -6.563, 11.88], [6.97, 1.028, 11.512], [1.446, 6.736, 11.26], [6.597, 7.06, 11.622], [9.398, -4.208, 10.951], [7.319, -1.621, 14.097], [4.004, 6.197, 14.272], [5.358, -6.123, 12.012], [6.867, -7.954, 12.367], [0.903, 5.101, 14.064], [7.619, -5.697, 12.724], [0.006, 0.008, 8.367], [2.717, 2.714, 8.395], [2.628, 0.003, 11.089], [2.759, 4.975, 13.207], [4.896, 2.201, 10.593], [9.53, 1.367, 9.749], [8.804, -0.629, 13.102], [3.4, -0.771, 12.09], [9.262, 1.041, 14.19], [3.385, 3.043, 13.446], [4.92, 8.667, 12.214], [9.637, 3.936, 11.493], [1.7, 0.882, 11.833], [11.262, 2.392, 12.317], [10.442, -1.844, 13.114], [11.312, -2.244, 10.439]], "held_atoms": [0, 1, 2, 3, 4, 5, 6, 7, 8, 9, 10, 11, 12, 13, 14, 15, 16, 17, 18, 19, 20, 21, 22, 23, 24, 25, 26, 27, 28, 29, 30, 31], "kicked_atoms": [75], "direction_of_the_kick": [0, 0, 1], "moves_of_over_0.2_Å_by_the_end_of_the_trial_at_4.123_eV": {"H 72": [0.08, -0.24, 0.22], "H 73": [0.42, 0.13, 0.17], "H 75": [-3.67, -3.75, 3.48]}}, "run_times": ["r²SCAN relaxation in VASP (92 atoms): 372 s on 32 vCPUs (AMD EPYC).", "single point in VASP (r²SCAN), 7 runs (91 to 92 atoms): 101 to 322 s each on 32 vCPUs (AMD EPYC, Intel Xeon).", "single points of a free atom or molecule in VASP, in several spin states (r²SCAN) (1 atoms): 19 s on 16 vCPUs (Intel Xeon).", "a leg of a r²SCAN trajectory in VASP, 5 runs (92 atoms): 1,345 to 4,543 s each on 32 vCPUs (AMD EPYC, Intel Xeon).", "single points in VASP (r²SCAN, r²SCAN+rVV10, PBEsol, RPBE), 2 runs (91 to 92 atoms): 285 to 349 s each on 32 vCPUs (AMD EPYC).", "single points of a free atom or molecule in VASP, in several spin states (r²SCAN, r²SCAN+rVV10, PBEsol, RPBE) (1 atoms): 44 s on 16 vCPUs (Intel Xeon).", "r²SCAN single point in VASP, with Bader's charges by critic2 (92 atoms): 86 s on 32 vCPUs (AMD EPYC).", "single points in VASP (r²SCAN, HSE06), 2 runs (91 to 92 atoms): 729 to 1,392 s each on 32 vCPUs (AMD EPYC, Intel Xeon).", "single points of a free atom or molecule in VASP, in several spin states (r²SCAN, HSE06) (1 atoms): 64 s on 16 vCPUs (AMD EPYC)."]}